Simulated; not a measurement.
{"fragment": "H", "formula": "H", "covered_by": "O*, 10 in the cell, or 10.7 a nm²", "face": "NiAl(110)", "about": "Part of a network of reactions for the thermal atomic layer deposition of NiAl on itself. The slab was cut from the crystal at rev-vdW-DF2's lattice (a = 2.881 Å), and is 6.2 Å thick, with its lowest 50% of atoms held and Al and Ni outermost. In rev-vdW-DF2 it had the lowest surface energy of 8 endings of 5 low-index faces that aren't polar, each in its smallest cell, at chemical potentials midway between those of the film's equilibria with its two neighbouring solids. In rev-vdW-DF2's tests of this slab with Cl, CO and an adatom, a finer k-mesh than the energies' moved an energy of adsorption by up to 0.02 eV (1.2%), a wider cell (where the site was the same) by 0.01 eV (1.1%), and more held layers by 0.04 eV (2.9%), where the percentages are of those energies' mean size.", "method": "Plane-wave PAW DFT in our DFT code. rev-vdW-DF2 made the structures and vibrations, from starts that learned potentials proposed, and r²SCAN+rVV10, optB88-vdW and RPBE are single points on those structures. optB88-vdW is close kin to rev-vdW-DF2, so their agreement shows little. RPBE has no dispersion, so it binds large fragments too weakly, to the slab and to each other. A star marks what is adsorbed. Energies are electronic, with no zero-point energy unless they say so. PET-MAD ran with D3 dispersion. The slab is Al32Ni32, with its lowest 32 atoms held, in a cell of 0.94 nm² by 20 Å, with a dipole correction. Its k-mesh is 2×2 shifted for structures and 3×3 for energies, which are extrapolated from a Gaussian smearing of 0.2 eV. Each energy had a search for lower electronic states. rev-vdW-DF2's also tested for a magnet, and the other methods have spin only where it found one. In a bond or a structure the slab's atoms are marked (s) and the layer's (l), and z is from the slab's highest atom under the layer alone. Atoms count as bonded within 1.22 times the sum of their covalent radii plus 0.1 Å, and hollows of different stacking aren't told apart. Wavenumbers are with the slab held still, so by the reduced mass the stretch of a bond to one of its atoms is too low, by up to about half where that atom is much the lighter. The layer is held still too, so the stretch of a heavy atom's bond to one of its light atoms can be several times too low. The layer's copies are spectators, and whatever the equation names is added to them. Every structure has that same count, which stay whole on the slab but are arranged anew, and its energy is taken against the layer alone, as its own search arranged it, which needn't be the lowest way. What is added can squeeze the spectators into the rest of a small cell, which can cost more than on a wide face at this coverage. Only a metal atom that is added, bare or in a complex, may bond to spectators, and not if one of its ligands is their like. Any other bond to one counts as another species, and so as another step. Whether such a layer would form, or last at a process's temperature, isn't tested here.", "the_layer_alone_in_rev-vdW-DF2": {"copies_by_their_bonds": {"O to 2 Al and 1 Ni": 8, "O to 2 Al": 2}, "it_rebuilds_the_face": "It moves atoms of the slab by up to about 1.0 Å."}, "known_errors": ["Against 9 binding energies of H, O and small molecules on Ru, Rh and Ir, derived from measurements, the mean absolute error was 0.33 eV (29% of the mean size) in rev-vdW-DF2, 0.49 (43%) in r²SCAN+rVV10, 0.33 (29%) in optB88-vdW and 0.29 (25%) in RPBE. In rev-vdW-DF2, all of them were too strong. RPBE's error is mostly that of NH₃ and two alkanes, which it binds too weakly or not at all. In rev-vdW-DF2, 7 differences between them of over 0.2 eV (0.61 on average) were 25% off, and 100% had the right sign. So rev-vdW-DF2 missed our pass mark (0.2 eV and 25%, with differences under 50% off and 85% right in sign). Trends between faces are barely tested. No measured case had a halogen, a precursor or a large ligand, or was on Mo or a compound.", "That check is of clean faces. Among spectators only two values were checked, water's binding among O on Ru and CO's barrier to burning among O on Rh (with 0.44 of a layer, against the measured 0.5), and the mean absolute error was 0.18 eV (20% of the mean size) in rev-vdW-DF2, 0.33 (37%) in r²SCAN+rVV10, 0.18 (21%) in optB88-vdW and 0.27 (30%) in RPBE. These are too few for a pass.", "A lower arrangement may exist. A fragment that is no step's reactant has seldom had such a start.", "Of 161 random states and tops on covered faces, a search twice as long from another seed found one lower by over 0.1 eV for 29 (18%), by 1.12 eV at most, and only a higher one for 25. It found one for 1 of the 2 that had none.", "In 14 random cases with no spin in the narrower cells, VASP's r²SCAN+rVV10 gave the saddles' heights over their two ends within 0.008 eV of this program's on average (1.0% of their mean size), and 0.04 eV at worst."], "search": "The learned potential PET-MAD relaxed 56 starts, and then 32 changes to the lowest. Another learned potential relaxed the lowest again. DFT relaxed 4 of the proposed structures.", "reaction": "0.5 H2(g) → H*", "its_energy_eV": {"covered": {"rev-vdW-DF2": -0.41, "r²SCAN+rVV10": -0.64, "optB88-vdW": -0.33, "RPBE": -0.24, "range": "0.40 eV, 99% of their mean size (0.31 eV without RPBE)", "signs": "agree"}, "clean": {"rev-vdW-DF2": -0.31, "r²SCAN+rVV10": -0.45, "optB88-vdW": -0.25, "RPBE": -0.18}}, "rise_from_the_clean_face_eV": {"rev-vdW-DF2": -0.11, "r²SCAN+rVV10": -0.19, "optB88-vdW": -0.08, "RPBE": -0.06, "range": "0.13 eV, 118% of their mean size (0.11 eV without RPBE)", "signs": "agree"}, "in_rev-vdW-DF2": {"bonded": "H to 2 Ni", "bonded_on_the_clean_face": "H to 1 Al and 2 Ni", "bonds_to_the_slab_Å": {"H1–Ni(s)": [1.63, 1.71]}, "bader_charge_e": -0.43, "work_function_eV": {"the_layer_alone": 5.43, "with_it": 5.51}, "wavenumbers_cm-1": "504 1039 1338", "to_the_nearest_spectators_Å": ["H1–O(l) 2.95", "H1–O(l) 2.96", "H1–O(l) 3.01"], "structure_Å": "H1 0.00 0.00 -0.14; Ni(s) 0.70 0.99 -1.22; Ni(s) -0.74 -1.04 -1.27; O(l) 1.35 -2.60 0.26; O(l) -2.90 0.41 0.27; O(l) 1.73 2.45 0.09"}, "notes_on_the_results": {"doubts": ["H*, with the layer, moves an atom of the slab by about 1.2 Å, so it doesn't simply lie on the face as that was cut."]}, "run_times": ["a search for a fragment's layers with the learned potential PET-MAD (80 atoms): 1,300 s on 16 vCPUs (AMD EPYC).", "anneals by molecular dynamics, and relaxations with a learned potential, and not DFT (74 atoms): 142 s on one shared H100.", "relaxations with a learned potential, and not DFT, 2 runs (74 to 75 atoms): 1 to 2 s each on one shared H100.", "rev-vdW-DF2 relaxation of a slab in our DFT code, 9 runs (74 to 75 atoms): 39 to 254 s each on 16 vCPUs (AMD EPYC, Intel Xeon).", "rev-vdW-DF2 single point on a slab in our DFT code, with a search for lower electronic states, 4 runs (74 to 75 atoms): 15 to 168 s each on 16 vCPUs (AMD EPYC).", "a search for a fragment's poses with the learned potential PET-MAD (65 atoms): 31 s on 16 vCPUs (AMD EPYC).", "a search for a fragment's poses among spectators with the learned potential PET-MAD (75 atoms): 136 s on 16 vCPUs (AMD EPYC).", "r²SCAN+rVV10 single point on a slab in our DFT code, with a search for lower electronic states, 2 runs (74 to 75 atoms): 120 to 254 s each on 16 vCPUs (AMD EPYC, Intel Xeon).", "optB88-vdW single point on a slab in our DFT code, with a search for lower electronic states, 2 runs (74 to 75 atoms): 32 to 80 s each on 16 vCPUs (AMD EPYC, Intel Xeon).", "RPBE single point on a slab in our DFT code, with a search for lower electronic states, 2 runs (74 to 75 atoms): 17 to 70 s each on 16 vCPUs (AMD EPYC, Intel Xeon).", "rev-vdW-DF2 force constants of an adsorbate by finite differences in our DFT code (75 atoms): 47 s on 16 vCPUs (AMD EPYC)."]}